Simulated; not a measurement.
{"formula": "CuAuSe4", "space_group": "P2_1/m", "property": "surface energy and band edges", "of": {"face": "(1 0 0)", "terminations": ["Cu, with Cu at 0.35 Å beneath it as cut", "Se, with Se at 0.39 Å and 2 Se at 1.47 Å beneath it as cut"]}, "method": {"name": "r²SCAN on a slab", "program": "dft"}, "notes": ["The cut breaks 6.6 Cu–Se (2.40 to 2.46 Å) bonds per nm², for the two new faces together.", "The slab's two sides differ, so its energy and stress are their means, and any pair of numbers is in the order of the terminations.", "The slab is bare and stoichiometric. A learned potential (PET-OMat) chose its cut.", "The values leave out spin–orbit coupling.", "The remaining notes are on the crystal's structure and ground state.", "r²SCAN puts Cu's and Ag's filled d levels too high, so such a compound's gap is typically 0.6 to 1.1 eV too narrow, and can close."], "caution": "Some of these results are doubtful; see the notes after them.", "structure": {"cell": {"a": 4.488, "b": 7.453, "c": 8.124, "beta": 93.62}, "sites": [["Cu", "2e", 0.4605, 0.25, 0.3385], ["Au", "2a", 0, 0, 0], ["Se", "2e", 0.5676, 0.25, 0.632], ["Se", "2e", 0.6541, 0.25, 0.0675], ["Se", "4f", 0.1038, 0.4995, 0.3054]], "relaxed_in": "r²SCAN", "starting_structure": "a measured one from the Crystallography Open Database", "slab": {"atoms": 60, "thickness_A": 22.4, "surface_cell": {"a": 7.45, "b": 8.12, "gamma": 90.0}}}, "values": {"mean_surface_energy_J_per_m2": null, "ionisation_energy_eV": null, "electron_affinity_eV": null}, "ground_state": {"method": "r²SCAN", "program": "dft", "energy_above_hull_meV_per_atom": 0, "magnetic_order": "none"}, "notes_on_the_results": {"notes": ["As cut, the slab seems to have an electric field inside, from a polar cut or from charge that passes between its sides, and it wasn't relaxed. Another termination of this face needn't have one. Such a field tilts a slab's levels, and makes its energy depend on its thickness. So its figures are unreliable, and none is given as a value."], "on_the_method": {"known_error": "None applies, since it gives no value."}}, "run_times": {"this_property": ["The learned potential PET-OMat, first guess at the structure, which DFT may not use (12 atoms): 10 s on 4 vCPUs (AMD EPYC).", "The learned potential PET-OMat, screening and relaxations of candidate slabs, 3 runs (at most 128 atoms): from 41 s (1 face) to 7.8 min (16 faces) on 16 vCPUs (AMD EPYC), summing to 10 min.", "r²SCAN relaxation in a fixed cell, 6 runs (cell with vacuum): from 23 s (24 atoms, 15 k-points, 7 steps) to 51 s (60 atoms, 9 k-points, 4 steps) on 16 vCPUs (AMD EPYC), summing to 4.1 min.", "r²SCAN single point, 13 runs: from 17 s (24 atoms, 64 k-points) to 7.6 min (120 atoms, 28 k-points, cell with vacuum) on 16 vCPUs (AMD EPYC), summing to 22 min.", "r²SCAN single point, 6 runs: from 30 s (12 atoms, 144 k-points) to 55 s (36 atoms, 6 k-points, cell with vacuum) on 4 vCPUs (AMD EPYC), summing to 3.6 min.", "r²SCAN single point with band energies, 3 runs (cell with vacuum): from 56 s (36 atoms, 28 k-points, bands at 26 k-points) to 1.8 min (60 atoms, 16 k-points, bands at 14 k-points) on 16 vCPUs (AMD EPYC), summing to 4.4 min.", "r²SCAN single point with band energies, 2 runs (12 atoms, bands at 1 k-point): 14 s (54 k-points) and 20 s (72 k-points) on 4 vCPUs (AMD EPYC).", "HSE06 single point with band energies (12 atoms, 54 k-points, bands at 8 k-points): 53 s on 16 vCPUs (AMD EPYC).", "HSE06 single point (12 atoms, 54 k-points): 88 s on 16 vCPUs (AMD EPYC).", "HSE06 single point, 3 runs (cell with vacuum): from 74 s (24 atoms, 12 k-points) to 2.8 min (36 atoms, 6 k-points) on 16 vCPUs (AMD EPYC), summing to 6.5 min.", "Together these used 13 vCPU-hours.", "These runs were for 5 cuts of its faces together."]}}